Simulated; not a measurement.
{"formula": "RhVO4", "space_group": "I4_1md", "property": "band gap under pressure", "method": {"name": "r²SCAN, from cells of slightly less and more volume with the shape and atoms relaxed, at 0 K", "program": "dft", "known_error": "In our tests of r²SCAN on nine mostly stiff crystals without moments, the gap's dE/d ln V was on average 1.0 eV from the measured one and its dE/dP 7 meV per GPa, though a soft crystal's error per GPa can be many times that."}, "caution": "Some of these results are doubtful; see the notes after them.", "structure": {"cell": {"a": 6.483, "c": 5.781}, "sites": [["Rh", "4a", 0, 0, 0], ["V", "4a", 0, 0, 0.5186], ["O", "8b", 0, 0.3096, 0.5218], ["O", "8b", 0, 0.299, 0.9826]], "relaxed_in": "r²SCAN", "starting_structure": "a calculated one from the Alexandria database"}, "values": {"gap_slope_with_pressure_meV_per_GPa": -5.9, "gap_slope_with_log_volume_eV": 1.43, "least_direct_gap_slope_with_log_volume_eV": 1.62, "hydrostatic_bulk_modulus_GPa": 241}, "ground_state": {"method": "r²SCAN", "program": "dft", "energy_above_hull_meV_per_atom": 24, "band_gap_eV": 0.37, "magnetic_order": "none"}, "notes_on_the_results": {"notes": ["With 1% less and more volume (steps of 0.01 in ln V), and the shape and atoms relaxed, the pressure changes by +2.48 and −2.34 GPa, which is a bulk modulus of 241 GPa. Each 1% of volume changes a by 0.39% and c by 0.23%.", "The r²SCAN gap changes by −15 meV when squeezed and by +14 meV when stretched, so dE/d ln V is 1.43 eV and dE/dP is −5.9 meV per GPa.", "The least direct gap changes by −16 meV when squeezed and by +16 meV when stretched, so its dE/d ln V is 1.62 eV and its dE/dP is −6.7 meV per GPa.", "A small strain leads to a lower energy, so the structure may be unstable, and these results are for it with its symmetry kept.", "The remaining notes are on the crystal's structure and ground state.", "The crystal lies 24 meV per atom above another structure of this formula, one from our own calculations in space group Cmcm.", "In r²SCAN, a gap as narrow as this crystal's is often half the real one, or less."]}, "run_times": {"this_property": ["r²SCAN relaxation in a fixed cell, 5 runs (12 atoms, 7×7×7 k-mesh): from 7 s (2 steps) to 13 s (5 steps) on 16 vCPUs (AMD EPYC), summing to 48 s.", "r²SCAN single point with band energies, 3 runs (12 atoms, 192 k-points, bands at 41 k-points): 13 to 14 s each on 4 vCPUs (AMD EPYC), summing to 41 s.", "Together these used 16 vCPU-minutes."]}}